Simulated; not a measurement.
{"formula": "CoPtZnAl", "space_group": "F-43m", "property": "magnetic ground state among collinear orders", "method": {"name": "r²SCAN", "program": "dft", "known_error": "On metals of V to Ni other than oxides and halides in our tests, it told rightly whether a magnet has a net moment or is an antiferromagnet in 82 of 96, made strong magnets' net moments 14% too large on average, and gave moments to 13 of 22 that have no magnetic order. Its competing phases and elements may have used any of our builds. Put on one zero, their energies agreed within 0.13 meV per atom in nine of ten, but about one magnetic run in fifty ended in another state."}, "notes": ["The moments are spins alone, and a site's is that within a sphere whose radius is about 0.4 of its atom's shortest bond.", "The values with spin–orbit coupling rest on a further run, with no atom moved and the spins started along c. All the others leave it out.", "r²SCAN puts the magnetic metals Cr, Fe and Co too low in energy beside many of their compounds, so one that has been made can seem unstable, most of all where that element is among its competing phases.", "Plain r²SCAN's moments in the antiferromagnetic metals that we tested were about right where the measured ones are large, but 1 to 2 μB too high where those are about 2 μB or less. Plain r²SCAN also gives moments, small or large, to many metals that have no magnetic order."], "caution": "Some of these results are doubtful; see the notes after them.", "values": {"magnetic_order": "antiferromagnetic", "kind_of_order_is_decided_in_this_method": true, "net_moment_μB_per_formula_unit": 0.0, "site_moments_μB": {"Co": [1.45, -1.45]}, "with_spin_orbit": {"sizes_of_spin_moments_μB": {"Co": 1.45}}, "without_it_on_the_same_k_points": {"sizes_of_spin_moments_μB": {"Co": 1.45}}, "list_of_orders": [{"order": "the ground state's order (spins opposed in 2/3 of the Co–Co pairs at 4.21 Å and 1/3 at 5.95 Å)", "energy_meV_per_magnetic_atom": -83}, {"order": "spins opposed in 2/3 of the Co–Co pairs at 4.21 Å and none at 5.95 Å", "energy_meV_per_magnetic_atom": -80}, {"order": "parallel spins", "energy_meV_per_magnetic_atom": 0}, {"order": "spins opposed in half of the Co–Co pairs at 4.21 Å and all at 5.95 Å", "energy_meV_per_magnetic_atom": 57}]}, "structure": {"cell": {"a": 5.948}, "sites": [["Co", "4a", 0, 0, 0], ["Pt", "4b", 0.5, 0.5, 0.5], ["Zn", "4c", 0.25, 0.25, 0.25], ["Al", "4d", 0.75, 0.75, 0.75]], "relaxed_in": "r²SCAN", "starting_structure": "a calculated one from the Open Quantum Materials Database"}, "ground_state": {"method": "r²SCAN", "program": "dft", "energy_above_hull_meV_per_atom": 14}, "notes_on_the_results": {"notes": ["By their coarse meshes of k-points, the list's energies can be several meV off.", "Spins are opposed in 2/3 of the Co–Co pairs at 4.21 Å and in 1/3 at 5.95 Å.", "This is the lowest state found from five collinear starts. The list's distances and energies, per Co, are from rougher runs with fewer k-points, on the structure relaxed from parallel spins. With the two compared states relaxed and with the full k-points, this state lies 87 meV per Co below parallel spins. The list leaves out the state without moments, which lies at +237.", "In its magnetic order, a distortion strains the crystal by up to 1.9%, which is averaged out in the structure that is given."]}}